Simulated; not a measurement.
{"formula": "KRa2Ni2F9", "space_group": "R3m", "property": "refractive index and optical absorption", "method": {"name": "r²SCAN+U by independent particles, moved to HSE06's gap, without excitons, local fields, phonons or spin–orbit coupling", "program": "dft", "known_error": "We have no test on magnets, and in our tests on 54 other crystals with direct gaps over 1.2 eV, it missed the refractive index measured below the gap by 3% on average."}, "notes": ["In a magnet one shift for all transitions is crude, and those within an ion's own shell, which colour many such crystals, are missing.", "The onsets share the error of HSE06's gap. In our tests on 44 magnetic insulators of 3d metals, HSE06 missed the measured gap, mostly an edge of absorption, by 0.7 eV on average, and was usually too wide.", "Coordinates of k are in the reciprocal axes of the conventional cell.", "The remaining notes are on the crystal's structure and ground state.", "Nearly all the compounds of Ra from which the hull is built are copies of like elements' compounds, so a missing competing phase is likelier than usual.", "In our tests on five chlorides and bromides, the gap in r²SCAN with a U was up to 1.5 eV too narrow. We have tested no fluoride, whose gap may be several eV too narrow.", "r²SCAN+U can choose the wrong magnetic order, or give one to a crystal that really has none."], "values": {"refractive_index_at_long_wavelengths": 1.57, "electronic_permittivity": 2.47, "refractive_index_at_589_nm": 1.58, "birefringence_at_long_wavelengths": 0.004, "birefringence_at_589_nm": 0.005, "abbe_number": 81, "onset_of_direct_absorption_at_1_per_μm_eV": 6.43, "onset_above_band_gap_eV": 0.11, "onset_of_direct_absorption_at_10_per_μm_eV": 6.73, "direct_absorption_at_589_nm_per_μm": 0, "efficiency_of_an_ideal_solar_cell_0.5_μm_thick_by_direct_absorption_percent": 0.0}, "structure": {"cell": {"a": 5.825, "c": 21.244}, "sites": [["K", "3a", 0, 0, 0], ["Ra", "3a", 0, 0, 0.213], ["Ra", "3a", 0, 0, 0.4189], ["Ni", "3a", 0, 0, 0.6042], ["Ni", "3a", 0, 0, 0.8213], ["F", "9b", 0.1658, 0.8342, 0.3169], ["F", "9b", 0.1644, 0.8356, 0.5438], ["F", "9b", 0.1665, 0.8335, 0.7734]], "relaxed_in": "r²SCAN+U (U = 2.4 eV on Ni)", "starting_structure": "a guess, made by putting other elements into another crystal's structure, with its cell estimated from like compounds, by learned potentials and a fit to DFT's volumes"}, "ground_state": {"method": "r²SCAN+U", "program": "dft", "energy_above_hull_meV_per_atom": 12, "magnetic_order": "ferrimagnetic"}, "notes_on_the_results": {"notes": ["Every transition is moved up by 1.13 eV, which makes the least direct gap 6.39 eV, as in HSE06. The band gap in HSE06 is 6.32 eV, and without a phonon or the flip of a spin nothing is absorbed between the two.", "The transition across r²SCAN+U's least direct gap, at the zone-boundary point k = (0.5, 0, 0.5), is forbidden or nearly so: its Kane energy 2|p|²/m is under 0.01 eV. No transition at that point up to 3.0 eV higher has a mean Kane energy of 1 eV.", "The polarisations' onsets lie close together: their spread, from where one reaches 1 per μm to where all do, is 0.07 eV.", "Up to 13 eV, the mean ε₂, smoothed by 0.1 eV, has peaks of 0.70 at 6.8 eV, 1.1 at 9.0 eV, 1.1 at 10.0 eV and 2.4 at 11.8 eV.", "The remaining notes are on the crystal's structure and ground state.", "Its opposed Ni moments are equal, as in an antiferromagnet, and it counts as ferrimagnetic only because no symmetry relates their sites."]}, "run_times": {"this_property": ["HSE06 single point with band energies (14 atoms, 25 k-points, bands at 3 k-points, spin-polarised): 50 s on 16 vCPUs (Intel Xeon).", "r²SCAN+U single point with independent-particle optics, 2 runs (14 atoms, 196 k-points, spin-polarised): 2.6 min (1 k-point for the optics, 48 empty bands) and 20 min (65 empty bands, k·p interpolation between the k-points) on 4 vCPUs (Intel Xeon).", "Together these used 1.7 vCPU-hours."]}}